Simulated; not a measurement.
{"formula": "Sr2CaP2", "space_group": "Ibam", "property": "orbital make-up of the electronic states", "method": {"name": "r²SCAN+rVV10, with Löwdin's projections of the states", "program": "our DFT code", "known_error": "In our tests on 61 crystals, our DFT code and VASP agreed within 0.05 eV on a centre and 1 point on a share nine times in ten, but another choice of orbitals often changes a share by 10 to 60% of itself, and typically moves a centre by 0.1 eV, or by 0.3 for an early metal's d and 0.7 for a metal's p."}, "notes": ["Our DFT code projects the states on free atoms' orbitals, made orthogonal by Löwdin's method, and our own script averages over energy, so counts and shares are approximate.", "A shell's centre is the mean energy of the middle 80% of its filled states, over all its element's atoms, and its marks are the means around their 10% and 90% points. Its count includes its share of the bonds, so a formally empty shell has one too.", "Energies are from the valence-band top, and states are counted down to −17 eV. A shell may have gaps between its marks, so its centre is a mean and needn't be a level. Weight in a distant band can pull a mark far out, and the centre too.", "The shares of the highest filled and the lowest empty state are means over any states that are degenerate with them. Those within 0.3 eV can differ, since a flatter band nearby can outweigh that state.", "The rest of the states lies in shells that aren't named, such as most elements' outer s, or in no orbital, as between the atoms. Most metals' empty p shells aren't projected on, so their neighbours' counts and shares take in part of that weight.", "The empty d shells of Sr and Ca are projected on for the shares, and not for the counts.", "The d shells of Sr and Ca are wide enough to take in part of the neighbours' states, so their weight in the filled states can be too high.", "The remaining notes are on the crystal's structure and ground state.", "The gap in r²SCAN+rVV10 is typically 20 to 30% too narrow, by our tests."], "values": {"filled_shells": {"P 3p": {"electrons_per_atom": 4.9, "centre_eV": -1.17, "lower_mark_eV": -2.1, "upper_mark_eV": -0.5}}, "shares_within_0.3_eV_of_the_valence_band_top_percent": {"P 3p": 84, "Sr 4d": 8, "Ca 3d": 4, "the rest": 4}, "shares_within_0.3_eV_of_the_conduction_band_bottom_percent": {"Sr 4d": 65, "Ca 3d": 23, "P 3p": 3, "the rest": 10}, "shares_of_the_highest_filled_state_percent": {"P 3p": 94, "Ca 3d": 1, "the rest": 5}, "shares_of_the_lowest_empty_state_percent": {"Sr 4d": 83, "Ca 3d": 14, "the rest": 3}}, "structure": {"cell": {"a": 7.665, "b": 11.888, "c": 6.544}, "sites": [["Sr", "8j", 0.1401, 0.3535, 0], ["Ca", "4a", 0, 0, 0.25], ["P", "8j", 0.2471, 0.1105, 0]], "relaxed_in": "r²SCAN+rVV10", "starting_structure": "a calculated one from the Alexandria database"}, "ground_state": {"method": "r²SCAN+rVV10", "program": "our DFT code", "energy_above_hull_meV_per_atom": 49, "magnetic_order": "none"}, "run_times": {"this_property": ["Our DFT code, r²SCAN+rVV10 single point with density of states, 2 runs (10 atoms, 5×5×5 k-mesh, 10×10×10 k-mesh for the density of states): 23 to 25 s each on 16 vCPUs (AMD EPYC).", "Of these, the runs added for the analysis of the shells (methods run: r²SCAN+rVV10) used 6.1 vCPU-minutes.", "Of these, the runs added for the analysis of the band edges (methods run: r²SCAN+rVV10) used 6.7 vCPU-minutes.", "A calculation may also rest on runs that weren't added for it."]}}